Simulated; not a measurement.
{"formula": "Mg3TaPt4", "space_group": "P4/mmm", "property": "optical response and colour of a metal", "method": {"name": "r²SCAN", "program": "dft", "known_error": "In our tests on 21 metals, its reflectance near 633 nm missed the measured one by 4 percentage points in the median, but by 19 to 28 in copper, TiN and AuAl₂, and in an earlier test by 38 in VN."}, "notes": ["The spectrum is that of independent particles, without local fields or spin–orbit coupling. The free electrons' damping isn't calculated, but taken as 0.1 eV. The transitions between bands are smeared by 0.1 eV, and their lifetimes, which would smooth peaks and dips, are left out.", "A reflectance is a flat surface's at normal incidence, and the colour is that of its mirror reflection in daylight. They and ε are means over polarisations. The film is free-standing and has that mean ε, and the sunlight is AM1.5G. The sphere is far smaller than the wavelength, and a value for a range is a mean over photon energy.", "The lowest plasmon is taken as the first energy at which ε₁ rises through zero with an ε₂ under 2, or under 5 if that zero is sharp. The strongest peak of energy loss can lie far higher. Over 8 eV ε₁ often grazes zero, so the plasmon can be many eV wide, and another zero could have counted. Its energy hasn't been tested against measurement."], "values": {"unscreened_plasma_energy_of_free_electrons_eV": 5.7, "least_unscreened_plasma_energy_over_polarisations_eV": 5.41, "polarisation_of_plasmon_and_onset": "none, as they are those of the mean ε", "lowest_plasmon_eV": 16.15, "interband_onset_eV": null, "reflectance_percent": {"450 nm": 57, "550 nm": 60, "633 nm": 66, "650 nm": 67}, "permittivity_at_633_nm": {"ε1": -10, "ε2": 16}, "interband_ε2": {"0.5 eV": 66, "0.75 eV": 41, "1 eV": 39, "1.25 eV": 39, "1.5 eV": 31, "2 eV": 15, "3 eV": 12, "5 eV": 6.7}, "plasmonic_quality_−ε1/ε2_at_633_nm": 0.64, "colour_CIELAB": {"L*": 82, "a*": 2, "b*": 4, "C*": 5}, "sunlight_absorbed_by_an_opaque_piece_percent": 32, "daylight_through_a_10_nm_film_percent": 27, "width_of_hyperbolic_range_eV": 0.0, "absorption_of_a_small_sphere_in_water_um2_per_um3": {"400 to 700 nm": 19, "700 to 1350 nm": 3.6}, "mean_interband_ε2_from_800_to_2500_nm": 42}, "structure": {"cell": {"a": 2.909, "c": 14.823}, "sites": [["Mg", "1a", 0, 0, 0], ["Mg", "2g", 0, 0, 0.2426], ["Ta", "1b", 0, 0, 0.5], ["Pt", "2h", 0.5, 0.5, 0.1219], ["Pt", "2h", 0.5, 0.5, 0.3719]], "relaxed_in": "r²SCAN", "starting_structure": "a calculated one from the Alexandria database"}, "ground_state": {"method": "r²SCAN", "program": "dft", "energy_above_hull_meV_per_atom": 15, "magnetic_order": "none"}, "notes_on_the_results": {"notes": ["The free electrons' plasma energy is 5.70 eV (5.8 across c and 5.4 along c). The mean ε₁ first rises through zero at 9.89 eV, but with an ε₂ of 2.7 that is too damped to count as a plasmon. With such a loss a zero counts only if its width is under a fifth of its energy, and this one's width is 5.22 eV. The lowest zero that is sharp, or has little loss, is the plasmon at 16.15 eV.", "The mean ε₂ of the transitions between bands is already over 1 at 0.3 eV, the lowest energy that is looked at, so no onset is given. A clear window, in which it stays under 1 just above the plasmon, is looked for only where the plasmon lies under 5 eV.", "At 633 nm, by axis, ε is −7.3 + 18i across c and −16 + 13i along c. Depending on the polarisation, it reflects 61% across c and 76% along c, a contrast of 15 points.", "The absorption of a small sphere of it in water has no strong, clear peak between 0.5 and 5 eV, but rises to 63 μm² per μm³ by 5 eV. The sphere's plasmon needs ε₁ near −3.5 and a small ε₂.", "From 4.18 eV to 6.22 eV, ε₁ is negative for one polarisation and positive for another. But to count as hyperbolic it has to be larger in size than ε₂ in both, and no such range is 0.05 eV wide. Within that stretch it comes nearest at 5.24 eV, where ε is −1.8 + 6.4i across c and 2.5 + 7.1i along c."]}, "run_times": {"this_property": ["r²SCAN single point with independent-particle optics (8 atoms, 484 k-points, 242-point k-mesh for the optics, 124 bands, k·p interpolation between the k-points): 85 s on 4 vCPUs (AMD EPYC)."]}}